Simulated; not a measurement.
{"series": "Capture at the (+3/+2) level of Ga_Al in α-Al₂O₃, alone and with a neighbouring defect", "what_changes": "the neighbour", "about": "These values are gathered from the members' own records, and the series may have further members that aren't given here. A pair of members is compared in the methods that have both. The methods disagree on it if two put it in opposite orders, each by more than any stated margin, and it's otherwise too close to tell if one is within that margin. Signs are counted likewise. A percentage is null where the mean size is within the margin. Agreement between methods doesn't show that they're right.", "quantities": [{"quantity": "the level above the valence band, in eV", "methods_and_checks": ["DFT, in supercells of 120 to 224 sites, with the screened hybrid HSE06, r²SCAN with 1/ε∞ of exact exchange (DD-r²SCAN), the middle-range hybrid HISS and plain r²SCAN. Each has its own band edges and its own curves, along the line between the two charges' minima. A small v is a vacancy. HSE06's levels passed their lab check, missing 55 measured ones, mostly in Si, Ge and GaN, by 0.13 eV on average (10% of the gap), while HISS's and r²SCAN's failed it. HSE06's differences within a host missed by 0.14 eV, nearly their own mean size, its only three in oxides were about 0.4 eV too shallow, and no gate oxide or silicon nitride was checked."], "members": [{"member": "Ga_Al–v_Al", "note": "Its own record has further notes. It's outside the gap in r²SCAN. The search for starts, in HSE06 or r²SCAN, met a state well under its own lowest Ga_Al–v_Al(+3), at this charge or another, in which the host had rearranged further or another defect had formed. That state wasn't taken as a start. The search for starts, in HSE06 or r²SCAN, met a state well under its own lowest Ga_Al–v_Al(+2), at this charge or another, in which the host had rearranged further or another defect had formed. That state wasn't taken as a start.", "HSE06": 0.12, "DD-r²SCAN": 1.15, "HISS": 0.6, "r²SCAN": -0.63}, {"member": "C_Al–Ga_Al", "note": "Its own record has further notes. It's outside the gap in r²SCAN.", "HSE06": 0.25, "DD-r²SCAN": 1.24, "HISS": 0.68, "r²SCAN": -0.35}, {"member": "C_O–Ga_Al", "note": "Its own record has further notes. In C_O–Ga_Al(+3), C has left its site. In C_O–Ga_Al(+2), C has left its site.", "HSE06": 2.11, "DD-r²SCAN": 3.25, "HISS": 2.76, "r²SCAN": 1.34}, {"member": "Ga_Al–N_O", "note": "Its own record has further notes. In Ga_Al–N_O(+3), N has left its site. It's outside the gap in r²SCAN.", "HSE06": 0.99, "DD-r²SCAN": 1.79, "HISS": 1.53, "r²SCAN": -0.05}, {"member": "Ga_Al–Cu_i", "note": "Its own record has further notes.", "HSE06": 0.85, "DD-r²SCAN": 1.74, "HISS": 1.17, "r²SCAN": 0.52}], "agreement": {"margin": 0.03, "all methods": {"on_each_member's_sign": {"agree": 2, "disagree": 3}, "on_each_pair's_order": {"agree": 9, "disagree": 1}}, "DD-r²SCAN against HSE06": {"on_each_member's_sign": {"agree": 5, "disagree": 0}, "on_each_pair's_order": {"agree": 10, "disagree": 0}, "mean_difference": 0.97, "mean_absolute_difference_as_percent_of_the_mean_size": 112.3, "mean_absolute_difference_in_changes_between_members_as_percent_of_their_mean_size": 17.4}, "HISS against HSE06": {"on_each_member's_sign": {"agree": 5, "disagree": 0}, "on_each_pair's_order": {"agree": 10, "disagree": 0}, "mean_difference": 0.484, "mean_absolute_difference_as_percent_of_the_mean_size": 56.0, "mean_absolute_difference_in_changes_between_members_as_percent_of_their_mean_size": 16.3}, "r²SCAN against HSE06": {"on_each_member's_sign": {"agree": 2, "disagree": 3}, "on_each_pair's_order": {"agree": 9, "disagree": 1}, "mean_difference": -0.698, "mean_absolute_difference_as_percent_of_the_mean_size": 80.8, "mean_absolute_difference_in_changes_between_members_as_percent_of_their_mean_size": 33.7}}}, {"quantity": "the mean of the two charges' relaxation energies, in eV", "methods_and_checks": ["DFT, in supercells of 120 to 224 sites, with the screened hybrid HSE06, r²SCAN with 1/ε∞ of exact exchange (DD-r²SCAN), the middle-range hybrid HISS and plain r²SCAN. Each has its own band edges and its own curves, along the line between the two charges' minima. A small v is a vacancy. These missed their lab check: 20 in HSE06, mostly in GaN, were too large by 0.17 eV on average (53% of their mean), as an offset and not a factor, though changes within a host were good to 28%."], "members": [{"member": "Ga_Al–v_Al", "note": "Its own record has further notes. HSE06's and r²SCAN's rest on an extended curve.", "HSE06": 1.06, "DD-r²SCAN": 1.48, "HISS": 1.49, "r²SCAN": 0.65}, {"member": "C_Al–Ga_Al", "note": "Its own record has further notes. r²SCAN's rests on an extended curve.", "HSE06": 1.22, "DD-r²SCAN": 1.59, "HISS": 1.58, "r²SCAN": 0.75}, {"member": "C_O–Ga_Al", "note": "Its own record has further notes. In C_O–Ga_Al(+3), C has left its site. In C_O–Ga_Al(+2), C has left its site.", "HSE06": 1.61, "DD-r²SCAN": 1.75, "HISS": 1.74, "r²SCAN": 1.54}, {"member": "Ga_Al–N_O", "note": "Its own record has further notes. In Ga_Al–N_O(+3), N has left its site. r²SCAN's rests on an extended curve.", "HSE06": 3.73, "DD-r²SCAN": 4.16, "HISS": 4.26, "r²SCAN": 3.23}, {"member": "Ga_Al–Cu_i", "note": "Its own record has further notes.", "HSE06": 1.23, "DD-r²SCAN": 1.36, "HISS": 1.33, "r²SCAN": 1.12}], "agreement": {"margin": 0.03, "all methods": {"on_each_member's_sign": {"agree": 5, "disagree": 0}, "on_each_pair's_order": {"agree": 8, "disagree": 2}}, "DD-r²SCAN against HSE06": {"on_each_member's_sign": {"agree": 5, "disagree": 0}, "on_each_pair's_order": {"agree": 8, "disagree": 1, "too_close_to_tell": 1}, "mean_difference": 0.298, "mean_absolute_difference_as_percent_of_the_mean_size": 16.8, "mean_absolute_difference_in_changes_between_members_as_percent_of_their_mean_size": 15.4}, "HISS against HSE06": {"on_each_member's_sign": {"agree": 5, "disagree": 0}, "on_each_pair's_order": {"agree": 8, "disagree": 1, "too_close_to_tell": 1}, "mean_difference": 0.31, "mean_absolute_difference_as_percent_of_the_mean_size": 17.5, "mean_absolute_difference_in_changes_between_members_as_percent_of_their_mean_size": 20.2}, "r²SCAN against HSE06": {"on_each_member's_sign": {"agree": 5, "disagree": 0}, "on_each_pair's_order": {"agree": 9, "disagree": 0, "too_close_to_tell": 1}, "mean_difference": -0.312, "mean_absolute_difference_as_percent_of_the_mean_size": 17.6, "mean_absolute_difference_in_changes_between_members_as_percent_of_their_mean_size": 21.3}}}, {"quantity": "the classical barrier to capturing a hole, in eV, where the level is in the gap and the curves give one under 2.5", "methods_and_checks": ["DFT, in supercells of 120 to 224 sites, with the screened hybrid HSE06, r²SCAN with 1/ε∞ of exact exchange (DD-r²SCAN), the middle-range hybrid HISS and plain r²SCAN. Each has its own band edges and its own curves, along the line between the two charges' minima. A small v is a vacancy. These missed their lab check: half of 16 in HSE06 were 0.12 to 2.3 eV where the measured activation energy is under 0.09, so a high one doesn't show that the real capture is slow."], "members": [{"member": "Ga_Al–v_Al", "note": "Its own record has further notes.", "HSE06": 0.25, "DD-r²SCAN": 0.03, "HISS": 0.15}, {"member": "C_Al–Ga_Al", "note": "Its own record has further notes.", "DD-r²SCAN": 0.02}, {"member": "C_O–Ga_Al", "note": "Its own record has further notes. In C_O–Ga_Al(+3), C has left its site. In C_O–Ga_Al(+2), C has left its site.", "HSE06": 0.05, "r²SCAN": 0.0}, {"member": "Ga_Al–N_O", "note": "Its own record has further notes. In Ga_Al–N_O(+3), N has left its site.", "HSE06": 0.52, "DD-r²SCAN": 0.26, "HISS": 0.43}, {"member": "Ga_Al–Cu_i", "note": "Its own record has further notes.", "HSE06": 0.03, "DD-r²SCAN": 0.04, "HISS": 0.0, "r²SCAN": 0.07}]}]}